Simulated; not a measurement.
{"formula": "Pb3As2Te6", "space_group": "R-3m", "property": "refractive index and optical absorption", "method": {"name": "r²SCAN with spin–orbit coupling, by independent particles, with the shift that would give HSE06's gap without the coupling, and without excitons, local fields or phonons", "program": "dft"}, "notes": ["Optical spectrum by independent particles, in the DFT code with r²SCAN and spin–orbit coupling, on the structure that r²SCAN+rVV10 relaxed, without excitons, local fields or phonons. Each transition is smeared by 0.1 eV, which limits how well an onset is placed.", "The remaining notes are on the crystal's structure and ground state.", "The ground state's two gaps alone don't show whether spin–orbit coupling has inverted the bands.", "Without spin–orbit coupling, the gap in r²SCAN+rVV10 of a compound of Pb, Bi or Po can be far wider than the real one, as it is in PbTe and Bi₂Te₃.", "With spin–orbit coupling a gap in r²SCAN+rVV10 is usually too narrow, unless the bands are inverted, so it needn't be nearer the real one than the gap without."], "caution": "Some of these results are doubtful; see the notes after them.", "structure": {"cell": {"a": 4.327, "c": 63.236}, "sites": [["Pb", "3a", 0, 0, 0], ["Pb", "6c", 0, 0, 0.2699], ["As", "6c", 0, 0, 0.4562], ["Te", "6c", 0, 0, 0.095], ["Te", "6c", 0, 0, 0.1879], ["Te", "6c", 0, 0, 0.3649]], "relaxed_in": "r²SCAN+rVV10", "starting_structure": "a guess, made by putting other elements into another crystal's structure, and relaxing or resizing it with learned potentials"}, "values": {"refractive_index_at_589_nm": null, "onset_of_direct_absorption_at_1_per_μm_eV": null}, "ground_state": {"method": "r²SCAN+rVV10", "program": "dft", "energy_above_hull_meV_per_atom": 54, "magnetic_order": "none"}, "notes_on_the_results": {"notes": ["Since the unshifted direct gap with the coupling is so narrow, none of the figures in these notes is given as a value.", "Every transition is moved up by 0.11 eV, which without the coupling would make the least direct gap 0.58 eV, as in HSE06. The coupling narrows r²SCAN's least direct gap by 0.39 eV, to 0.07 eV, which the shift makes 0.18 eV. The band gap is taken as 0.18 eV too, since the change in r²SCAN's would leave the one in HSE06 at 0.21 eV, above that direct gap.", "Averaged over polarisations, absorption reaches 1 per μm (10⁴ cm⁻¹) at 0.29 eV, which is 0.11 eV above the band gap of 0.18 eV, and 10 per μm at 0.80 eV. At 589 nm (2.10 eV) it is 128 per μm.", "Some polarisation reaches 1 per μm at 0.27 eV, and at 0.43 eV all of them do, a spread of 0.16 eV. By axis, it is first reached at 0.27 eV across c and 0.43 eV along c.", "Up to 7 eV, the mean ε₂, smoothed by 0.1 eV, has a peak of 76 at 1.6 eV.", "With the ions held, the mean permittivity is 51.83 in the static limit, for a long-wave index of 7.20 and a birefringence of 0.641. At 589 nm the mean refractive index is 3.67 (3.62 across c and 3.77 along c), with a birefringence of 0.148. That photon's energy lies above the direct gap, so the index there is the real part of a complex one, and can change fast with the wavelength. The mean index doesn't rise from 656 nm to 486, where it is 4.81 and 2.35, so it has no Abbe number.", "Sunlight (AM1.5G) offers 69.0 mA/cm² above the band gap of 0.18 eV, of which a film 500 nm thick on a mirror, with no reflection at its front, absorbs 68.6. With only the radiative loss of a perfect absorber with that gap, the film's efficiency would be 1.1%.", "Without the coupling, by the same functional and shift, absorption would reach 1 per μm at 0.60 eV, which is 0.02 eV above its band gap of 0.58 eV; at 589 nm the absorption would be 148 per μm and the index 4.82; the film's efficiency would be 18.0%.", "Local fields would lower the index and the absorption most for light polarised perpendicular to its layers. The shift exceeds the unshifted direct gap with the coupling, so the strength of the absorption near the edge is uncertain. With the coupling the unshifted direct gap is under 0.15 eV. In this sum one k-point at so narrow a gap stands for its whole cell of the mesh, or is missed, so the absorption near the edge and the permittivity can be out several times over."], "on_the_method": {"known_error": "Our tests don't cover a spectrum that fails its checks."}}, "run_times": {"this_property": ["r²SCAN single point, 2 runs (11 atoms): 15 s (49 k-points) and 26 s (169 k-points) on 4 vCPUs (Intel Xeon).", "r²SCAN single point with band energies (11 atoms, 100 k-points, bands at 49 k-points): 5 s on 16 vCPUs (AMD EPYC).", "r²SCAN single point with band energies, 3 runs (11 atoms, 100 k-points): from 15 s (bands at 11 k-points) to 20 s (bands at 28 k-points) on 4 vCPUs (Intel Xeon), summing to 50 s.", "HSE06 single point with band energies (11 atoms, 49 k-points, bands at 8 k-points): 25 s on 16 vCPUs (AMD EPYC).", "r²SCAN+SOC single point with band energies (11 atoms, 49 k-points, with a search for the band edges over many further k-points): 23 s on 16 vCPUs (Intel Xeon).", "r²SCAN+SOC ground state and band symmetries (11 atoms, 6×6×6 k-mesh): 2.9 min on 16 vCPUs (Intel Xeon).", "r²SCAN+SOC single point with independent-particle optics (11 atoms, 100 k-points, 2,700-point k-mesh for the optics, 288 bands): 11 min on 16 vCPUs (Intel Xeon).", "r²SCAN single point with independent-particle optics (11 atoms, 100 k-points, 2,700-point k-mesh for the optics, 144 bands): 1.8 min on 16 vCPUs (Intel Xeon).", "r²SCAN single point with independent-particle optics (11 atoms, 121 k-points, 144 bands, k·p interpolation between the k-points): 1.8 min on 4 vCPUs (Intel Xeon).", "Together these used 4.7 vCPU-hours."]}}